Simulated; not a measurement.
{"formula": "Rb2PbNiF6", "space_group": "Fm-3m", "property": "effective masses", "method": {"name": "r²SCAN+U without spin–orbit coupling or phonons, as the bare bands' conductivity masses, averaged over each edge's carriers at 300 K", "program": "The DFT code and BoltzTraP2 26.3.1", "known_error": "We have no test on magnets, whose masses depend strongly on the functional and the U."}, "notes": ["The distance to the next band is the least at one k-point, among the states within 0.1 eV of the edge.", "The masses are averaged over magnetic domains.", "Spin–orbit coupling on its heavy atoms can change the masses markedly.", "The moments are held in their order, which a real crystal may have lost at 300 K. Another order, even of nearly the same energy, can halve or double a heavy mass.", "These masses can depend strongly on the U, and with the same U two codes differed by a quarter in one of our tests. Real carriers in such a crystal may hop as small polarons, which are left out.", "The remaining notes are on the crystal's structure and ground state.", "In our tests on five chlorides and bromides, the gap in r²SCAN with a U was up to 1.5 eV too narrow. We have tested no fluoride, whose gap may be several eV too narrow.", "With spin–orbit coupling a gap in r²SCAN+U is usually too narrow, so it needn't be nearer the real one than the gap without.", "r²SCAN+U can choose the wrong magnetic order, or give one to a crystal that really has none."], "values": {"electron_mass_mₑ": 2.6, "electron_density_of_states_mass_mₑ": 5.9, "effective_density_of_conduction_states_at_300_K_per_cm3": 3.6e+20, "distance_to_the_next_conduction_band_of_its_spin_eV": 0.0, "hole_mass_mₑ": 1.6, "hole_density_of_states_mass_mₑ": 3.1, "effective_density_of_valence_states_at_300_K_per_cm3": 1.4e+20, "distance_to_the_next_valence_band_of_its_spin_eV": 0.42}, "structure": {"cell": {"a": 8.823}, "sites": [["Rb", "8c", 0.25, 0.25, 0.25], ["Pb", "4a", 0, 0, 0], ["Ni", "4b", 0.5, 0.5, 0.5], ["F", "24e", 0.2721, 0, 0]], "relaxed_in": "r²SCAN+U (U = 2.4 eV on Ni)", "starting_structure": "a calculated one from the Alexandria database"}, "ground_state": {"method": "r²SCAN+U", "program": "dft", "energy_above_hull_meV_per_atom": 25, "magnetic_order": "antiferromagnetic"}, "notes_on_the_results": {"notes": ["The magnetic cell is twice as large as the crystal's primitive cell. That folds the bands, so the next band can be the same one, brought from another wavevector."]}, "run_times": {"this_property": ["r²SCAN+U single point with band energies, 6 runs (20 atoms, 108 k-points, spin-polarised): from 5 s (bands at 1 k-point) to 40 s (bands at 320 k-points) on 16 vCPUs, summing to 2.3 min.", "BoltzTraP2, band interpolation and Boltzmann transport (20 atoms, 8 bands, 360 irreducible k-points): 4 s on 4 vCPUs (Intel Xeon).", "Together these used 37 vCPU-minutes."]}}